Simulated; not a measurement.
{"title": "First ligand exchange, on hydroxylated bixbyite In₂O₃(111), with 3.4 bridging OH per nm²: HfCl₄ binds at O–H and loses Cl as HCl", "sort": "first ligand exchange", "process": "Steps of this sort occur in a precursor's half-cycle of atomic layer deposition. These molecules and this surface are one of many combinations that were calculated for comparison, and need not be a working process.", "equation": "O–H* + HfCl₄ → O–HfCl₃* + HCl", "notation": "A star marks what is bound to the surface.", "surface": "hydroxylated bixbyite In₂O₃(111), with 3.4 bridging OH per nm²", "molecules": ["HfCl₄, hafnium tetrachloride", "HCl, hydrogen chloride"], "series": [{"series": "on several surfaces: HfCl₄ binds at X–H and loses Cl as HCl", "what_changes": "the surface", "here": "hydroxylated bixbyite In₂O₃(111), with 3.4 bridging OH per nm²"}, {"series": "on hydroxylated bixbyite In₂O₃(111), with 3.4 bridging OH per nm²: MCl₄ binds at O–H and loses Cl as HCl", "what_changes": "the central atom M", "here": "Hf"}, {"series": "on hydroxylated bixbyite In₂O₃(111), with 3.4 bridging OH per nm²: HfL₄ binds at O–H and loses L as HL", "what_changes": "the ligand L", "here": "Cl"}], "method": {"slab": "The slab was cut from the bulk crystal, with 3 trilayers, of which the lowest is held. Water was split on it, at places that were sought with the learned potential PET-MAD and ranked in r²SCAN+rVV10. Its back has the same ending, which is held too. The cell has r²SCAN+rVV10's own lattice constants. For this record DFT relaxed all but the 49 held atoms of the slab's 138 (In₄₈H₁₂O₇₈), in a periodic cell of 14.32 by 14.32 Å at 120° (1.78 nm²) that is 27.5 Å high.", "dft": "Plane-wave PAW DFT in our DFT code, with a cutoff of 540 eV (around which the plane waves fade out), the Γ point alone, Gaussian smearing of 0.01 eV and a dipole correction. Each gas is one molecule in a box, at the same cutoff. Structures were converged on r²SCAN+rVV10's own forces, to 0.03 eV/Å unless a doubt says otherwise, by our optimiser, in which a learned potential only chooses the next point. Each energy is then a single point with a search for lower electronic states, magnetic ones included. The values in HSE06-D3(BJ), rev-vdW-DF2, RPBE and ωB97M-V are such single points on r²SCAN+rVV10's structures, and not those methods' own minima or saddles. RPBE has no dispersion term, so can put a state that dispersion binds, as it does a large adsorbed molecule, far too high.", "search": "Paths were searched with the potential PET-MAD (PET-MAD-S 1.6, learned from r²SCAN without spin), with D3(BJ) added. From 28 choices of reacting atoms it relaxed 197 poses with the bonds half made, tried to climb from 35 of them to saddles, and drove the bonds from 20 other starts, and found 10 paths, repeats included. The choices were of these sorts: at an OH bonded to two In, with that group's own hydrogen; at an OH bonded to three In, with that group's own hydrogen; at an OH bonded to three In, with the proton of a neighbour, an OH bonded to three In; at an OH bonded to three In, with the proton of a neighbour, an OH bonded to two In; at an OH bonded to two In, with the proton of a neighbour, an OH bonded to three In; at an O atom bonded to three In, with the proton of a neighbour, an OH bonded to two In; at an OH bonded to two In, with that group's own hydrogen, from a start that also touches an O atom bonded to four In; at an OH bonded to three In, with that group's own hydrogen, from a start that also touches an OH bonded to three In; and 2 more. A second learned potential made 153 further searches for saddles and relaxed 200 poses of the adsorbed gas. The path that is given began as the second potential's proposal. 6 of the lowest paths were then tried in DFT. The record gives one that runs downhill from the gas if there is one, and otherwise the lowest, preferring those without side reactions. Each saddle has a negative curvature in DFT, and was followed down on both sides. A lower path, or another reaction altogether, may exist. Any barrier between the gas and the path's start wasn't searched for in DFT.", "zero_point_terms": "They are harmonic, from the vibrations of 13 atoms at and around the reacting bonds, with all the others held. Each is for r²SCAN+rVV10's own states, and needn't suit a method whose value is between others.", "warnings": "The optimiser's points go through the program's interface for dynamics, which can warn of a trajectory's energy whenever the search jumps to an unrelated structure. A real change of electronic state at a given structure shows against its single point, and is then listed as a doubt."}, "known_errors": ["This sort of step missed our check against measurements. Against 4 measured apparent activation energies, of silanes with silica's OH and of water with Al–CH₃, with zero-point terms added, r²SCAN+rVV10 was off by 0.27 eV on average (31% of their mean size), and too low in 2. On the same structures the error was 0.26 eV (30%) in HSE06-D3(BJ), 0.28 eV (33%) in rev-vdW-DF2, 0.48 eV (56%) in RPBE. Of 5 differences over 0.3 eV between those cases, r²SCAN+rVV10 had the right sign in 3, and was off by 0.45 eV (55%) on average. One reference was measured in supercritical CO₂, and one is our slope through two measured rates. No barrier of a metal precursor, or on a nitride, was checked. As a rough test of energies, one molecule's ligand exchanges in r²SCAN+rVV10 released this share of a whole cycle's measured heat, which includes the film's condensation: 72% for Al₂O₃.", "In 97 random steps of this kind, searched with one potential, a second search with twice the tries found a path more than 0.1 eV lower, or one with no barrier, in 16, where barriers averaged 0.9 eV. Three slower ones hadn't ended, and neither search can find a mechanism that wasn't among its routes.", "On our structures, mostly of non-metals, VASP's single points repeated 133 of r²SCAN+rVV10's barriers to 0.008 eV on average (1% of their mean size), and 159 reaction energies to 0.012 eV (1%). A finer k-mesh moved such values by under 0.01 eV on average (under 1%), and by 0.17 eV at most.", "Energies are electronic ones, extrapolated to no smearing, with no zero-point, thermal or entropy terms and no spin–orbit coupling. They hold for this slab and coverage, and the slab's size wasn't varied for this case."], "doubts": ["Some of these results are doubtful; see the notes after them."], "reacting_bonds": {"site_and_mechanism": "at an OH bonded to two In, with that group's own hydrogen, from a start that also touches an O atom bonded to four In", "bonds_to_form": ["H138–Cl140", "Hf139–O130"], "bonds_to_break": ["O130–H138"], "pairs_that_the_search_drew_together": ["Hf139–O99"], "bonds_free_to_break_or_stay": ["Hf139–Cl140"]}, "outcome": "One saddle was found on the path. The path's largest rise is from the adsorbed complex to the products apart.", "values": [{"quantity": "barrier", "definition": "The energy of the saddle less that of the adsorbed complex. The path itself starts 0.37 eV above the latter, and no barrier between those two was calculated.", "eV": {"r²SCAN+rVV10": 1.78, "HSE06-D3(BJ)": 1.83, "rev-vdW-DF2": 1.55, "RPBE": 1.35, "ωB97M-V": 1.87}, "agreement": "The slab's 4 methods with dispersion span 0.32 eV, or 18% of r²SCAN+rVV10's value.", "zero_point_term_to_add_eV": {"r²SCAN+rVV10": -0.09}}, {"quantity": "saddle's energy from the gas", "definition": "The energy of the saddle less that of the reactants apart. It's negative where the saddle lies below the gas's level.", "eV": {"r²SCAN+rVV10": -1.31, "HSE06-D3(BJ)": -1.48, "rev-vdW-DF2": -0.86, "RPBE": 0.6, "ωB97M-V": -1.42}, "agreement": "The slab's 4 methods with dispersion agree on the sign, and span 0.62 eV, or 47% of r²SCAN+rVV10's value. RPBE, without dispersion, has the opposite sign to r²SCAN+rVV10.", "zero_point_term_to_add_eV": {"r²SCAN+rVV10": -0.07}}, {"quantity": "reverse barrier, with further reactions", "definition": "The energy of the saddle less that of the path's end. It isn't that of the equation as written, since other bonds have changed too (in the path's end, In102–Cl142 formed, and Hf139–Cl142 parted).", "eV": {"r²SCAN+rVV10": 0.07, "HSE06-D3(BJ)": 0.06, "rev-vdW-DF2": 0.08, "RPBE": 0.07, "ωB97M-V": 0.07}, "agreement": "The slab's 4 methods with dispersion span 0.02 eV.", "zero_point_term_to_add_eV": {"r²SCAN+rVV10": -0.01}}, {"quantity": "largest rise, with further reactions", "definition": "Each method's own largest rise from one state to a later one, between the reactants and the products, among the states that it calculated. In r²SCAN+rVV10 it's from the adsorbed complex to the products apart. It isn't that of the equation as written, since other bonds have changed too (in the surface after the step, In102–Cl142 formed, and Hf139–Cl142 parted).", "eV": {"r²SCAN+rVV10": 2.09, "HSE06-D3(BJ)": 2.08, "rev-vdW-DF2": 1.74, "RPBE": 1.35, "ωB97M-V": 2.2}, "agreement": "The slab's 4 methods with dispersion span 0.46 eV, or 22% of r²SCAN+rVV10's value.", "zero_point_term_to_add_eV": {"r²SCAN+rVV10": -0.13}}, {"quantity": "adsorption energy", "definition": "The energy of the adsorbed complex less that of the reactants apart. It's negative where the gas binds. The value includes a change of the surface's own, in which In76–O99 and In115–O130 parted. Places near the reacting sites were searched, and DFT also began from the lowest pose of a separate search over the whole face.", "eV": {"r²SCAN+rVV10": -3.09, "HSE06-D3(BJ)": -3.31, "rev-vdW-DF2": -2.41, "RPBE": -0.75, "ωB97M-V": -3.3}, "agreement": "The slab's 4 methods with dispersion agree on the sign, and span 0.90 eV, or 29% of r²SCAN+rVV10's value. RPBE, without dispersion, has the same sign as r²SCAN+rVV10.", "zero_point_term_to_add_eV": {"r²SCAN+rVV10": 0.03}}, {"quantity": "reaction energy, with further reactions", "definition": "The energy of the products apart less that of the reactants apart. It's negative where the step releases energy. The surface after was relaxed from this path's end, and may not be in its lowest form. It isn't that of the equation as written, since other bonds have changed too (in the surface after the step, In102–Cl142 formed, and Hf139–Cl142 parted).", "eV": {"r²SCAN+rVV10": -1.0, "HSE06-D3(BJ)": -1.23, "rev-vdW-DF2": -0.67, "RPBE": 0.35, "ωB97M-V": -1.1}, "agreement": "The slab's 4 methods with dispersion agree on the sign, and span 0.56 eV, or 56% of r²SCAN+rVV10's value. RPBE, without dispersion, has the opposite sign to r²SCAN+rVV10.", "zero_point_term_to_add_eV": {"r²SCAN+rVV10": -0.1}}, {"quantity": "reaction energy to the lowest product found", "definition": "The same equation's energy, to the lowest product of a separate search over sites and conformers, which a learned potential proposed and DFT relaxed. No path to that product was calculated. This case's series take this value. Its route or site, before it relaxed: at an OH bonded to three In, with the proton of a neighbour, an OH bonded to three In. In it O128 is bonded to Hf139, In108, In105 and In115; O129 is bonded to H134, In108, In116 and In106; H134 is bonded to O129; Hf139 is bonded to O128, O130, Cl143, Cl142 and Cl141.", "eV": {"r²SCAN+rVV10": -1.21, "HSE06-D3(BJ)": -1.5, "rev-vdW-DF2": -0.98, "RPBE": -0.22, "ωB97M-V": -1.32}, "agreement": "The slab's 4 methods with dispersion agree on the sign, and span 0.52 eV, or 43% of r²SCAN+rVV10's value. RPBE, without dispersion, has the same sign as r²SCAN+rVV10."}, {"quantity": "reaction energy before anything leaves, with further reactions", "definition": "The energy of the path's end less that of the reactants apart. It isn't that of the equation as written, since other bonds have changed too (in the path's end, In102–Cl142 formed, and Hf139–Cl142 parted).", "eV": {"r²SCAN+rVV10": -1.39, "HSE06-D3(BJ)": -1.55, "rev-vdW-DF2": -0.93, "RPBE": 0.53, "ωB97M-V": -1.49}, "agreement": "The slab's 4 methods with dispersion agree on the sign, and span 0.62 eV, or 45% of r²SCAN+rVV10's value. RPBE, without dispersion, has the opposite sign to r²SCAN+rVV10.", "zero_point_term_to_add_eV": {"r²SCAN+rVV10": -0.05}}, {"quantity": "desorption energy of what leaves, with further reactions", "definition": "The energy of the products apart less that of the path's end. It includes the surface's relaxation afterwards, and no barrier to it was searched for. It isn't that of the equation as written, since other bonds have changed too (in the surface after the step, In102–Cl142 formed, and Hf139–Cl142 parted; in the path's end, In102–Cl142 formed, and Hf139–Cl142 parted).", "eV": {"r²SCAN+rVV10": 0.39, "HSE06-D3(BJ)": 0.32, "rev-vdW-DF2": 0.26, "RPBE": -0.18, "ωB97M-V": 0.39}, "agreement": "The slab's 4 methods with dispersion agree on the sign, and span 0.13 eV, or 33% of r²SCAN+rVV10's value. RPBE, without dispersion, has the opposite sign to r²SCAN+rVV10.", "zero_point_term_to_add_eV": {"r²SCAN+rVV10": -0.05}}], "rate_constants": {"about": "log₁₀ of rates in s⁻¹ over one saddle at one site, by harmonic transition-state theory. Each takes its method's energies, and r²SCAN+rVV10's quantum vibrations of the atoms that the zero-point terms cover, with those under 50 cm⁻¹ raised to that. The spread is that of the methods with dispersion. It isn't the whole error, since tunnelling, other paths, anharmonic motion and the other atoms' entropy are left out. None is given where a barrier is too low for the theory, or from a molecule that the method binds by under 3kT. They haven't been checked against measurements, and aren't rates of growth or etching.", "tables": [{"of": "From the adsorbed complex over the saddle. The molecule can desorb instead, so this doesn't rank gases by how readily they react. The products lie above this saddle, so the whole step can be far slower.", "rates": [{"celsius": 100, "log10_per_second": {"r²SCAN+rVV10": -9.6, "HSE06-D3(BJ)": -10.3, "rev-vdW-DF2": -6.6, "RPBE": -3.8, "ωB97M-V": -10.9}, "spread_in_decades": 4.3}, {"celsius": 200, "log10_per_second": {"r²SCAN+rVV10": -4.7, "HSE06-D3(BJ)": -5.3, "rev-vdW-DF2": -2.3, "RPBE": -0.1, "ωB97M-V": -5.7}, "spread_in_decades": 3.4}, {"celsius": 300, "log10_per_second": {"r²SCAN+rVV10": -1.5, "HSE06-D3(BJ)": -2.0, "rev-vdW-DF2": 0.4, "RPBE": 2.2, "ωB97M-V": -2.4}, "spread_in_decades": 2.8}, {"celsius": 400, "log10_per_second": {"r²SCAN+rVV10": 0.7, "HSE06-D3(BJ)": 0.3, "rev-vdW-DF2": 2.4, "RPBE": 3.9, "ωB97M-V": 0.0}, "spread_in_decades": 2.4}]}]}, "states": {"about": "All of these are r²SCAN+rVV10's, unless a key names another method. An atom's number is its place in the cell, and a bonded neighbour is any atom within about 1.3 times the sum of the covalent radii, which at a saddle can be a mere contact. Energies count from the surface before the step, with any arriving gas far away. An imaginary wavenumber is from DFT's curvature along a direction that the optimiser's model gave, so its size is a lower limit. Stiff vibrations are the harmonic ones above 1300 cm⁻¹, of the atoms around the reacting bonds alone. A slab's gap and edges are those of the whole thin slab at its k-points, surface states and underside included, so they aren't the material's own. Where a molecule has no bound empty level, its LUMO is a state of its box. The dipole is the whole cell's, and is positive where its positive end is on top.", "in_order": [{"state": "the surface before the step", "is": "a minimum", "lengths_Å": {"O130–H138": 0.96}, "stiff_vibrations_per_cm": [3830], "bonded_neighbours_Å": {"O99": "In104 2.07, In102 2.21, In109 2.27, In76 2.37", "O130": "H138 0.96, In115 2.25, In109 2.29", "H138": "O130 0.96"}, "bader_charges_e": {"O99": -1.28, "O130": -1.25, "H138": 0.55}, "gap_eV": {"r²SCAN+rVV10": 1.77, "HSE06-D3(BJ)": 2.74}, "band_edges_from_the_vacuum_eV": {"r²SCAN+rVV10": {"highest_filled": -5.77, "lowest_empty": -4.0}, "HSE06-D3(BJ)": {"highest_filled": -6.43, "lowest_empty": -3.69}}, "dipole_e_Å": 0.02}, {"state": "the arriving gas", "is": "a molecule of HfCl₄", "lengths_Å": {"Hf139–Cl140": 2.3}, "bonded_neighbours_Å": {"Hf139": "Cl141 2.30, Cl140 2.30, Cl142 2.30, Cl143 2.30", "Cl140": "Hf139 2.30"}, "bader_charges_e": {"Hf139": 2.39, "Cl140": -0.6}, "homo_lumo_gap_eV": {"r²SCAN+rVV10": 5.88, "HSE06-D3(BJ)": 6.82}}, {"state": "the adsorbed complex", "is": "a minimum off the path, the lowest that was found with the gas whole, which may lie at another site", "energy_eV": -3.09, "lengths_Å": {"Hf139–Cl140": 2.49, "Hf139–O130": 2.02, "Hf139–O99": 2.1}, "stiff_vibrations_per_cm": [3864], "bonded_neighbours_Å": {"O99": "Hf139 2.10, In104 2.11, In102 2.46, In109 2.53", "O130": "H138 0.96, Hf139 2.02, In109 2.19", "Hf139": "O130 2.02, O99 2.10, Cl143 2.38, Cl141 2.46, Cl140 2.49, Cl142 2.55", "Cl140": "Hf139 2.49, In102 2.68"}, "bader_charges_e": {"O99": -1.32, "O130": -1.26, "Hf139": 2.59, "Cl140": -0.67, "sum over the atoms from the gas": -0.14}, "gap_eV": {"r²SCAN+rVV10": 1.72, "HSE06-D3(BJ)": 2.69}, "dipole_e_Å": -1.15, "other_bonds_since_the_reactants": "In102–Cl140, In104–Cl141 and In115–Cl142 formed, and In76–O99 and In115–O130 parted"}, {"state": "the path's start", "is": "a minimum", "energy_eV": -2.72, "lengths_Å": {"H138–Cl140": 2.74, "Hf139–O130": 2.11, "O130–H138": 0.97, "Hf139–O99": 2.03, "Hf139–Cl140": 2.41}, "stiff_vibrations_per_cm": [3764], "bonded_neighbours_Å": {"O99": "Hf139 2.03, In104 2.11, In109 2.31", "O130": "H138 0.97, Hf139 2.11, In115 2.26", "H138": "O130 0.97", "Hf139": "O99 2.03, O130 2.11, Cl140 2.41, Cl143 2.44, Cl141 2.46, Cl142 2.57", "Cl140": "Hf139 2.41"}, "bader_charges_e": {"O99": -1.3, "O130": -1.26, "H138": 0.58, "Hf139": 2.57, "Cl140": -0.69, "sum over the atoms from the gas": -0.14}, "gap_eV": {"r²SCAN+rVV10": 1.76, "HSE06-D3(BJ)": 2.72}, "dipole_e_Å": -1.18, "other_bonds_since_the_reactants": "In102–O131, In102–Cl142, In104–Cl141 and In109–Cl143 formed, and In76–O99, O99–In102 and In109–O130 parted"}, {"state": "the saddle", "is": "a saddle", "energy_eV": -1.31, "lengths_Å": {"H138–Cl140": 1.29, "Hf139–O130": 1.88, "O130–H138": 2.6, "Hf139–O99": 1.98, "Hf139–Cl140": 2.96}, "angles_deg": {"O130–H138–Cl140": 108, "Hf139–Cl140–H138": 78, "H138–O130–Hf139": 81, "Cl140–Hf139–O130": 81}, "imaginary_wavenumber_per_cm": 154, "stiff_vibrations_per_cm": [2880], "bonded_neighbours_Å": {"O99": "Hf139 1.98, In104 2.12, In109 2.40", "O130": "Hf139 1.88, In115 2.13", "H138": "Cl140 1.29", "Hf139": "O130 1.88, O99 1.98, Cl141 2.41, Cl143 2.44, Cl142 2.78, Cl140 2.96", "Cl140": "H138 1.29, Hf139 2.96"}, "bader_charges_e": {"O99": -1.28, "O130": -1.24, "H138": 0.34, "Hf139": 2.48, "Cl140": -0.32}, "gap_eV": {"r²SCAN+rVV10": 1.8, "HSE06-D3(BJ)": 2.76}, "dipole_e_Å": -0.6, "other_bonds_since_the_reactants": "In102–O131, In102–Cl142 and In109–Cl143 formed, and In76–O99, O99–In102, In109–O130 and Hf139–Cl142 parted"}, {"state": "the path's end", "is": "a minimum", "energy_eV": -1.39, "lengths_Å": {"H138–Cl140": 1.29, "Hf139–O130": 1.87, "O130–H138": 3.88, "Hf139–O99": 1.99, "Hf139–Cl140": 2.86}, "stiff_vibrations_per_cm": [2852], "bonded_neighbours_Å": {"O99": "Hf139 1.99, In104 2.12, In109 2.38", "O130": "Hf139 1.87, In115 2.13", "H138": "Cl140 1.29", "Hf139": "O130 1.87, O99 1.99, Cl141 2.42, Cl143 2.46, Cl142 2.79, Cl140 2.86", "Cl140": "H138 1.29, Hf139 2.86"}, "bader_charges_e": {"O99": -1.29, "O130": -1.23, "H138": 0.34, "Hf139": 2.48, "Cl140": -0.32}, "gap_eV": {"r²SCAN+rVV10": 1.79, "HSE06-D3(BJ)": 2.76}, "dipole_e_Å": -0.47, "other_bonds_since_the_reactants": "In102–O131, In102–Cl142 and In109–Cl143 formed, and In76–O99, O99–In102, In109–O130 and Hf139–Cl142 parted"}, {"state": "the surface after the step", "is": "a minimum", "lengths_Å": {"Hf139–O130": 1.86, "Hf139–O99": 1.99}, "bonded_neighbours_Å": {"O99": "Hf139 1.99, In104 2.10, In109 2.35", "O130": "Hf139 1.86, In115 2.10", "Hf139": "O130 1.86, O99 1.99, Cl141 2.38, Cl143 2.39, Cl142 2.83"}, "bader_charges_e": {"O99": -1.29, "O130": -1.23, "Hf139": 2.46}, "gap_eV": {"r²SCAN+rVV10": 1.8, "HSE06-D3(BJ)": 2.76}, "band_edges_from_the_vacuum_eV": {"r²SCAN+rVV10": {"highest_filled": -6.73, "lowest_empty": -4.93}, "HSE06-D3(BJ)": {"highest_filled": -7.42, "lowest_empty": -4.66}}, "dipole_e_Å": -0.97, "other_bonds_since_the_reactants": "In102–O131 and In102–Cl142 formed, and In76–O99, O99–In102, In109–O130 and Hf139–Cl142 parted"}, {"state": "the leaving gas", "is": "a molecule of HCl", "lengths_Å": {"H138–Cl140": 1.28}, "stiff_vibrations_per_cm": [2973], "bonded_neighbours_Å": {"H138": "Cl140 1.28", "Cl140": "H138 1.28"}, "bader_charges_e": {"H138": 0.29, "Cl140": -0.29}, "homo_lumo_gap_eV": {"r²SCAN+rVV10": 7.77, "HSE06-D3(BJ)": 8.29}}]}, "structures": {"about": "Positions in Å of the reacting groups and the atoms that hold them, with the vacuum along +z. The slab is periodic in its plane, so two bonded atoms may be printed a cell apart. The minima and saddles are r²SCAN+rVV10's.", "the path's start": "O99 0.79 10.46 14.79; In102 -2.15 9.51 14.34; In104 2.18 9.04 14.07; In109 -0.06 12.55 14.32; In115 3.73 12.54 14.50; O130 2.74 11.62 16.30; H138 3.11 11.96 17.13; Hf139 1.00 10.53 16.81; Cl140 1.71 10.68 19.11; Cl141 1.87 8.23 16.74; Cl142 -1.29 9.37 16.89; Cl143 -0.19 12.65 17.02", "the saddle": "O99 0.72 10.38 14.68; In102 -2.11 9.52 14.35; In104 2.21 9.04 14.00; In109 -0.09 12.60 14.29; In115 3.70 12.53 14.56; O130 2.75 11.59 16.23; H138 2.47 12.19 18.74; Hf139 1.19 10.61 16.59; Cl140 2.07 11.13 19.36; Cl141 2.06 8.41 17.07; Cl142 -1.23 9.25 16.78; Cl143 -0.14 12.59 17.13", "the path's end": "O99 0.72 10.38 14.69; In102 -2.11 9.51 14.36; In104 2.21 9.05 14.00; In109 -0.09 12.59 14.28; In115 3.70 12.53 14.57; O130 2.75 11.58 16.22; H138 0.63 11.78 19.46; Hf139 1.21 10.61 16.60; Cl140 1.27 10.65 19.47; Cl141 2.15 8.44 17.09; Cl142 -1.19 9.20 16.77; Cl143 -0.14 12.60 17.14"}, "notes_on_the_results": {"doubts": ["By the path's end, In102–Cl142 formed, and Hf139–Cl142 parted too. The equation doesn't show that, and the energies include it.", "At the saddle none of the step's own bonds is clearly forming or breaking: each is either well beyond a bond's length or little changed by the unstable mode, in which H138 moves most. So it's either a very loose saddle or that of another motion on the way, such as a group's turning. Values that rest on it are this path's, and a better path may lie lower."]}, "run_times": ["search for the step's paths with the learned potential PET-MAD and D3(BJ) (143 atoms): 6,502 s on 16 vCPUs (AMD EPYC).", "first guesses at the step's saddles with the learned potential PET-MAD and D3(BJ) (143 atoms): 346 s on 16 vCPUs (Intel Xeon).", "searches for saddles and their ends with a learned potential, and not DFT, 3 runs (143 atoms): 27 to 358 s each on one shared H100.", "turning groups about their bonds, with no energies: 2 s on 4 vCPUs (Intel Xeon).", "relaxations with a learned potential, and not DFT, 2 runs (141 to 143 atoms): 40 s each on one shared H100.", "checks of the proposed structures with the learned potential PET-MAD and D3(BJ), 2 runs (143 atoms): 61 to 3,016 s each on 8 vCPUs (AMD EPYC).", "r²SCAN+rVV10 relaxation in our DFT code, with the learned potential PET-MAD choosing the steps, 12 runs (138 to 143 atoms): 64 to 252 s each on 16 vCPUs (AMD EPYC, AMD EPYC 9755, Intel Xeon).", "r²SCAN+rVV10 single point in our DFT code, with a search for lower electronic states, 15 runs (138 to 143 atoms): 74 to 373 s each on 16 vCPUs (AMD EPYC, AMD EPYC 9755, Intel Xeon).", "r²SCAN+rVV10 relaxation of a molecule in our DFT code, with the learned potential PET-MAD choosing the steps, 2 runs (2 to 5 atoms): 17 to 29 s each on 8 vCPUs (AMD EPYC, Intel Xeon).", "r²SCAN+rVV10 single point of a molecule in our DFT code, with a search for lower electronic states, 2 runs (2 to 5 atoms): 24 to 31 s each on 8 vCPUs (AMD EPYC, Intel Xeon).", "r²SCAN+rVV10 search for saddles and their ends in our DFT code, with the learned potential PET-MAD choosing the steps (143 atoms): 2,583 s on 16 vCPUs (Intel Xeon).", "search for the lowest product with the learned potential PET-MAD and D3(BJ) (143 atoms): 326 s on 16 vCPUs (Intel Xeon).", "relaxations with the learned potential PET-MAD and D3(BJ) (141 atoms): 247 s on 16 vCPUs (AMD EPYC).", "rev-vdW-DF2 single point in our DFT code, with a search for lower electronic states, 2 runs (138 to 141 atoms): 68 to 93 s each on 16 vCPUs (AMD EPYC, Intel Xeon).", "RPBE single point in our DFT code, with a search for lower electronic states, 2 runs (138 to 141 atoms): 53 to 73 s each on 16 vCPUs (AMD EPYC).", "HSE06-D3(BJ) single point in our DFT code, with a search for lower electronic states, 2 runs (138 to 141 atoms): 18 to 20 s each on one H200.", "ωB97M-V single point in our DFT code, with a search for lower electronic states (141 atoms): 44 s on one H100.", "rev-vdW-DF2 single point of a molecule in our DFT code, with a search for lower electronic states, 2 runs (2 to 5 atoms): 21 to 22 s each on 8 vCPUs (AMD EPYC, Intel Xeon).", "RPBE single point of a molecule in our DFT code, with a search for lower electronic states, 2 runs (2 to 5 atoms): 8 to 12 s each on 8 vCPUs (AMD EPYC, Intel Xeon).", "HSE06-D3(BJ) single point of a molecule in our DFT code, with a search for lower electronic states, 2 runs (2 to 5 atoms): 16 to 24 s each on 8 vCPUs (AMD EPYC).", "ωB97M-V single point of a molecule in our DFT code, with a search for lower electronic states, 2 runs (2 to 5 atoms): 37 to 49 s each on 8 vCPUs (AMD EPYC).", "ωB97M-V single point in our DFT code, with a search for lower electronic states (138 atoms): 40 s on one H200.", "rev-vdW-DF2 single points on 5 structures in our DFT code, with a search for lower electronic states (143 atoms): 809 s on 16 vCPUs (AMD EPYC 9755).", "RPBE single points on 5 structures in our DFT code, with a search for lower electronic states (143 atoms): 646 s on 16 vCPUs (AMD EPYC 9755).", "HSE06-D3(BJ) single points on 5 structures in our DFT code, with a search for lower electronic states (143 atoms): 5,247 s on 16 vCPUs (AMD EPYC 9755).", "ωB97M-V single points on 5 structures in our DFT code, with a search for lower electronic states (143 atoms): 15,080 s on 16 vCPUs (AMD EPYC 9755).", "r²SCAN+rVV10 force constants by finite differences in our DFT code, 6 runs (138 to 143 atoms): 650 to 2,076 s each on 16 vCPUs (AMD EPYC, AMD EPYC 9755).", "r²SCAN+rVV10 force constants by finite differences in our DFT code, 2 runs (2 to 5 atoms): 30 to 82 s each on 8 vCPUs (AMD EPYC).", "search for paths from the adsorbed complex with the learned potential PET-MAD and D3(BJ) (143 atoms): 2,325 s on 8 vCPUs (AMD EPYC 9755).", "r²SCAN+rVV10 search for a saddle in our DFT code, with the learned potential PET-MAD choosing the steps, 2 runs (143 atoms): 358 to 367 s each on 16 vCPUs (AMD EPYC 9755, Intel Xeon Platinum 8488C)."]}